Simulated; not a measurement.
{"film": "amorphous In–Ga–Zn oxide (In:Ga:Zn = 3:1:1)", "atoms_in_a_cell": {"In": 42, "Ga": 14, "Zn": 14, "O": 98}, "method": "Plane-wave PAW calculations in our DFT code, on periodic amorphous cells of about 72 metal atoms, which a learned potential quenched and r²SCAN relaxed. The other methods are single points there, and the nuclei are at rest. DD-PBE0 has 1/ε∞ of exact exchange, and HISS is a double range-separated hybrid. DD-RSH-CAM has Thomas and Fermi's range here, counting the d shells, which isn't fitted to ε(q) as the published method's is. In the gaps that share is 0.26 and that range 1.28 Å⁻¹, while for ε∞ DD-PBE0's share is 1.11 over r²SCAN's ε∞ of the cell. The structures are from the one k-point (¼, ¼, ¼), and the levels and masses from a 2×2×2 mesh that includes Γ. Permittivities are by perturbation theory, with the field on a shifted 2×2×2 mesh. The middle of the smooth cutoff is at 540 eV, or 510 in the hybrids and 570 in TASK, and the ageing's trials were at 330.", "film's_making": "The film is modelled by 8 cubic, periodic and stoichiometric cells of 168 atoms, with no surface and no hydrogen of their own. A learned potential cooled each from a melt, at 10 K/ps from 1,900 to 700 K, at no pressure. r²SCAN relaxed the cells to zero pressure, though a cube keeps a shear stress of about 1 GPa, and aged them: it put a vacancy (neutral, and +2) or a proton at each O, or a hydride beside each metal atom, relaxed, undid that and relaxed again, and kept any form that was over 0.04 eV lower with no O–O or metal–metal bond. A wider search can still find lower ones. A sputtered or ALD film isn't made so, and its structure may differ.", "definitions": "The gap is from the highest filled level to the lowest empty one. The former is a localised tail state, so it isn't a Tauc gap. An edge's zero is the electrostatic potential within 0.5 Å of the O nuclei, less the free atom's, as a mean. It depends on the PAW datasets, so only changes between films in one method mean anything. Those aren't band offsets, since the zero moves with O's neighbours, as a core level does. The mass is the mean of three at the conduction band's minimum, with no carriers. The ions' part is harmonic and at fixed strain, and one soft mode can raise it greatly, so a film's is its cells' median. A metal atom is bonded to each O within 2.65 Å for In, 2.4 for Ga and 2.5 for Zn. The number of atoms that a state is spread over is the inverse of the sum of their shares' squares. Bragg strength is the mean of the three largest |⟨exp(ik·r)⟩|², and crystal-like atoms are counted by Steinhardt's q₆, each for the more ordered of the cations and the anions. A cell that passed 0.35 or 25% was dropped.", "known_errors": "In one cell of InGaZnO₄, Γ alone gave gaps within 0.05 eV (1.1%) of this mesh's in r²SCAN, TASK, HSE06, PBE0, DD-RSH-CAM and G₀W₀, and finer meshes raised r²SCAN's ε∞ by 0.4%. G₀W₀'s gap there, at Γ, was 21% wider from HSE06 than from r²SCAN. Before any ageing, eight cells of InGaZnO₄ that were three times as large had mean gaps at Γ 11 ± 4% narrower in r²SCAN and 7 ± 2% in HSE06 than eight of this size (with standard errors). So the gap isn't converged in size, probably since a larger cell holds a deeper tail state. In r²SCAN those cells were 1.3 ± 0.8% denser, and their mean bonds 0.1 to 0.2% longer. For ten cells drawn at random across the films, r²SCAN in VASP (at 600 eV, with its own PAW datasets) gave gaps at Γ 1.2 to 2.7% narrower than our DFT code's, and pressures of 0.8 to 1.1 GPa, which our DFT code's stiffnesses turn into 0.8 to 1.2% more volume. With harder datasets, at 750 eV and Γ alone, one of them had −0.6 GPa.", "lab_check": "Against measured films, r²SCAN's densities of InGaZnO₄, In₂O₃ and Ga₂O₃ were 2.3% off and the peaks of six bond lengths 0.9% (root mean squares), within our bars of 5 and 2%. Ten measured gaps, of eight compositions from In:Ga:Zn 1:0:1 to Ga₂O₃, were compared with the nearest of ours. On average HSE06's were 21% too narrow, which misses our bar of 15%, r²SCAN's 56%, TASK's 25% and those of G₀W₀ on r²SCAN 6%, while HISS's were 8% too wide, DD-PBE0's 9% and DD-RSH-CAM's 34%. A measured gap is an extrapolated onset, which leaves out the tail states that set these. HSE06's changes with composition were off by 18% of the measured changes (0.14 eV), within our bar of 50%. With no bar set, for InGaZnO₄ and Ga₂O₃ the root of DD-PBE0's ε∞ was 3 to 5% under the refractive index at 620 to 980 nm, and that ε∞ with the ions' part was 1 and 10% over the static permittivity. The masses and edges weren't checked.", "cell": 7, "structure_in_r²SCAN": {"cube's_side_Å": 12.9138, "positions_Å": ["In 1.896 4.133 3.900", "In 7.082 6.585 2.590", "In 11.233 2.561 5.272", "In 0.862 0.857 3.935", "In 10.233 8.628 4.168", "In 5.910 11.812 5.033", "In 12.181 5.695 5.162", "In 2.576 11.554 5.840", "In 4.672 8.609 3.125", "In 12.441 6.656 1.760", "In 10.393 11.630 9.647", "In 4.649 9.620 7.577", "In 5.590 1.941 10.357", "In 0.034 0.049 7.736", "In 5.189 3.471 2.108", "In 4.364 6.623 5.598", "In 7.429 11.897 11.701", "In 10.305 10.982 12.860", "In 7.474 10.063 2.157", "In 11.596 8.254 11.311", "In 7.105 11.827 8.156", "In 2.429 9.131 10.516", "In 12.518 6.615 8.761", "In 8.564 7.774 12.799", "In 12.106 1.445 11.224", "In 4.828 10.653 0.104", "In 3.932 0.667 7.944", "In 6.323 8.574 10.095", "In 7.473 4.636 12.691", "In 7.298 8.841 5.300", "In 9.321 6.330 9.592", "In 6.943 2.136 7.607", "In 0.033 12.757 0.991", "In 4.326 3.832 7.123", "In 9.716 11.820 6.317", "In 2.782 11.822 2.454", "In 9.773 5.018 2.823", "In 2.004 2.465 0.715", "In 10.318 12.532 3.201", "In 5.016 7.320 0.021", "In 1.523 5.721 11.493", "In 2.018 3.038 9.535", "Ga 9.735 1.324 8.469", "Ga 1.600 8.324 6.901", "Ga 12.669 10.453 4.879", "Ga 0.374 11.125 10.992", "Ga 12.576 9.704 1.727", "Ga 2.802 5.833 1.288", "Ga 11.821 3.057 1.718", "Ga 9.507 4.339 7.148", "Ga 1.442 7.846 3.896", "Ga 3.731 6.696 9.044", "Ga 9.433 1.445 0.473", "Ga 11.849 3.586 8.969", "Ga 7.334 0.230 2.447", "Ga 5.134 0.828 0.428", "Zn 9.203 3.086 10.731", "Zn 1.844 5.307 7.271", "Zn 1.392 2.494 6.266", "Zn 4.077 3.996 11.973", "Zn 2.710 0.136 11.436", "Zn 8.212 1.430 5.134", "Zn 6.798 4.236 5.019", "Zn 12.273 9.959 8.028", "Zn 2.396 9.039 0.957", "Zn 9.434 8.697 7.915", "Zn 6.515 4.834 9.752", "Zn 6.778 6.616 7.613", "Zn 11.152 5.144 11.985", "Zn 4.446 1.618 4.621", "O 8.010 7.881 8.961", "O 5.743 5.230 6.396", "O 5.867 3.757 11.444", "O 2.674 2.523 7.620", "O 2.972 4.862 5.655", "O 11.321 1.807 0.381", "O 1.069 8.325 2.142", "O 3.622 8.971 12.344", "O 6.232 10.205 11.600", "O 8.076 3.134 6.114", "O 3.902 12.476 4.237", "O 8.328 11.816 9.840", "O 12.499 6.279 10.977", "O 3.255 4.854 8.729", "O 10.501 10.045 11.071", "O 8.303 0.472 7.212", "O 3.773 12.488 0.224", "O 10.445 4.601 5.577", "O 6.115 0.609 11.807", "O 6.756 7.284 11.796", "O 9.228 8.279 5.973", "O 3.170 4.318 2.225", "O 5.692 3.359 8.758", "O 10.404 0.836 10.209", "O 9.995 6.837 11.640", "O 5.836 7.147 4.123", "O 11.688 8.386 0.671", "O 2.202 11.310 10.778", "O 0.082 11.093 6.579", "O 0.338 6.492 6.753", "O 0.216 3.785 5.242", "O 5.307 3.306 4.108", "O 6.138 1.550 1.751", "O 0.555 4.542 8.801", "O 6.450 11.782 1.164", "O 0.671 8.738 5.316", "O 5.873 0.531 8.794", "O 8.588 6.064 1.136", "O 1.112 10.847 1.229", "O 7.907 4.990 3.633", "O 1.825 0.669 2.012", "O 12.547 11.505 9.344", "O 10.299 10.380 7.860", "O 10.832 3.286 3.235", "O 0.116 1.901 9.274", "O 3.662 7.362 1.703", "O 12.142 12.176 12.018", "O 3.179 7.938 4.433", "O 0.684 3.206 2.113", "O 8.357 2.355 9.186", "O 2.436 2.127 4.537", "O 8.689 2.915 12.622", "O 8.982 1.126 2.207", "O 3.040 7.115 7.282", "O 8.238 4.897 10.748", "O 10.825 5.167 8.520", "O 0.644 8.589 8.465", "O 4.143 8.666 9.419", "O 11.217 3.501 10.799", "O 9.105 12.674 12.663", "O 3.828 10.149 1.946", "O 8.715 9.702 0.485", "O 0.502 9.318 11.380", "O 10.008 0.818 4.983", "O 8.214 5.339 7.957", "O 8.393 11.652 3.100", "O 12.084 0.720 2.777", "O 1.091 1.113 12.281", "O 3.475 1.417 10.107", "O 5.057 1.856 6.498", "O 6.227 8.363 1.504", "O 5.587 6.494 9.287", "O 6.716 0.623 4.245", "O 5.808 8.098 6.613", "O 7.636 10.949 6.159", "O 6.039 10.022 3.972", "O 1.226 11.587 4.147", "O 12.861 1.214 5.860", "O 11.363 11.271 1.662", "O 12.042 9.291 3.459", "O 2.804 9.751 6.745", "O 4.739 11.713 6.792", "O 1.110 5.916 0.618", "O 3.617 5.794 12.468", "O 2.115 12.806 7.402", "O 5.984 5.188 1.179", "O 11.024 6.624 3.501", "O 6.246 10.115 8.718", "O 2.266 7.036 10.156", "O 8.340 8.439 3.335", "O 0.819 6.077 3.637", "O 11.305 4.859 1.046", "O 10.879 7.859 9.165", "O 10.765 10.969 4.745", "O 2.116 3.701 11.568", "O 10.841 0.011 7.737", "O 4.073 2.458 0.414", "O 10.664 2.779 7.603"], "greatest_shear_stress_from_being_held_cubic_GPa": 1.2}, "network_in_r²SCAN": {"percent_of_atoms_by_their_number_of_bonds": {"In": {"4": 2, "5": 38, "6": 57, "7": 2}, "Ga": {"4": 43, "5": 57}, "Zn": {"4": 79, "5": 21}, "O": {"3": 36, "4": 63, "5": 1}}, "bonds'_quartiles_Å": {"In–O": [2.112, 2.178, 2.245], "Ga–O": [1.852, 1.895, 1.943], "Zn–O": [1.96, 2.011, 2.068]}, "percent_of_linked_polyhedra_that_share": {"a corner": 74, "an edge": 26, "a face": 0}, "radius_of_a_cell's_widest_void_to_the_nuclei_Å": 2.5, "Bragg_strength": 0.15, "percent_of_crystal-like_atoms": 3, "mean_Bader_charges_e": {"In": 1.94, "Ga": 1.94, "Zn": 1.31, "O": -1.29}}, "edge_states_in_HSE06": {"highest_filled": {"atoms_that_it_is_spread_over": 15, "percent_on": {"In": 3, "Ga": 1, "Zn": 10, "O": 85}}, "lowest_empty": {"atoms_that_it_is_spread_over": 149, "percent_on": {"In": 35, "Ga": 6, "Zn": 8, "O": 51}}}, "warnings_on_these_values": ["permittivities: soft_polar_mode"], "values": {"gap, in eV": {"r²SCAN": 1.14, "TASK": 2.03, "HSE06": 2.19, "HISS": 3.07, "DD-PBE0": 2.97, "DD-RSH-CAM": 3.72, "G₀W₀ on r²SCAN": 2.55}, "valence edge against a reference at the O atoms, in eV": {"r²SCAN": -10.28, "TASK": -10.78, "HSE06": -11.07, "HISS": -12.06, "DD-PBE0": -11.55, "DD-RSH-CAM": -12.33}, "conduction edge against a reference at the O atoms, in eV": {"r²SCAN": -9.14, "TASK": -8.75, "HSE06": -8.88, "HISS": -8.99, "DD-PBE0": -8.58, "DD-RSH-CAM": -8.61}, "electron's effective mass, in m₀": {"r²SCAN": 0.207, "TASK": 0.259, "HSE06": 0.232}, "optical permittivity ε∞": {"r²SCAN": 4.34, "DD-PBE0": 3.93}, "ions' part of the static permittivity": {"r²SCAN": 11.0}, "density, in g/cm³": {"r²SCAN": 6.39}, "mean In–O bond, in Å": {"r²SCAN": 2.187}, "mean Ga–O bond, in Å": {"r²SCAN": 1.915}, "mean Zn–O bond, in Å": {"r²SCAN": 2.022}, "mean number of bonds of In": {"r²SCAN": 5.6}, "mean number of bonds of Ga": {"r²SCAN": 4.57}, "mean number of bonds of Zn": {"r²SCAN": 4.21}, "mean number of bonds of O": {"r²SCAN": 3.65}}, "ageing_in_r²SCAN": {"trials": 364, "of_which_lowered_the_cell": 0, "lower_forms_taken": 0, "each_cell's_fall_in_energy_eV": [0.0], "like_trials_afterwards_at_random_sites": 24, "falls_of_over_0.04_eV_in_those": []}, "note_on_the_runs": "A run of the ageing, or of its test, holds dozens to hundreds of relaxations, of which only the longest gives the steps and atoms below. A figure in a warning there is one run's.", "run_times": ["anneals by molecular dynamics, and relaxations with a learned potential, and not DFT, 7 runs (168 atoms): 155 to 1,189 s each on one shared H100.", "r²SCAN relaxation of the atoms and the volume, in our DFT code (168 atoms): 48 s on 16 vCPUs (AMD EPYC).", "r²SCAN relaxations that age the cell, in our DFT code, 2 runs (169 atoms): 426 to 1,228 s each on one H200.", "permittivities by perturbation theory, in r²SCAN and then DD-PBE0, in our DFT code (168 atoms): 175 s on one H200.", "single points in r²SCAN, TASK, HSE06, HISS, DD-PBE0, DD-RSH-CAM, with the search for lower states, in our DFT code (168 atoms): 195 s on one H200.", "G₀W₀ on r²SCAN, in our DFT code (168 atoms): 41 s on one H200.", "effective masses by perturbation theory, in r²SCAN, TASK and HSE06, in our DFT code (168 atoms): 28 s on one H200.", "r²SCAN relaxations that test the cell's ageing, in our DFT code (167 atoms): 83 s on one H200."]}